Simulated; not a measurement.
{"formula": "ErAgS2", "space_group": "I4_1md", "property": "Bader charges", "method": {"name": "r²SCAN, with Bader's analysis of the density", "program": "our DFT code", "known_error": "In our tests on ten compounds of lanthanides with 4f in the core, our DFT code's charge on the lanthanide was 0.03 to 0.08 e higher than VASP's, and no other element's differed by more."}, "notes": ["A Bader charge is not an oxidation state: in a salt it's usually smaller, and in an alloy it also counts how the atoms share the space.", "Our own script averages the atoms' charges, and gives any maximum of the density on a bond between two like atoms of a non-metal or metalloid to those atoms.", "The remaining notes are on the crystal's structure and ground state.", "A real form can lie above another if it is made at high pressure or temperature. DFT can also misrank two forms, as r²SCAN puts rutile above anatase, and hcp Co above bcc.", "Er is calculated as trivalent, with its 4f electrons held in the core, so their moment and levels are left out. Its PAW file is pslibrary's, regenerated with an added f projector that was set by agreement with VASP.", "r²SCAN puts Cu's and Ag's filled d levels too high, so such a compound's gap is typically 0.6 to 1.1 eV too narrow, and can close."], "values": {"mean_charges_e": {"Ag": 0.46, "Er": 1.99, "S": -1.23}, "mean_basin_volumes_Å3": {"Ag": 19.9, "Er": 14.6, "S": 25.7}}, "structure": {"cell": {"a": 5.374, "c": 11.9}, "sites": [["Ag", "4a", 0, 0, 0], ["Er", "4a", 0, 0, 0.462], ["S", "4a", 0, 0, 0.2318], ["S", "4a", 0, 0, 0.6878]], "relaxed_in": "r²SCAN", "starting_structure": "a calculated one from the Materials Project"}, "ground_state": {"method": "r²SCAN", "program": "our DFT code", "energy_above_hull_meV_per_atom": 18, "magnetic_order_without_4f_moments": "none"}, "notes_on_the_results": {"notes": ["The remaining notes are on the crystal's structure and ground state.", "The crystal lies 18 meV per atom above another structure of this formula, one built by analogy in space group Pnma."]}, "run_times": {"this_property": ["Our DFT code, r²SCAN single point with Bader charges (8 atoms, 245 k-points): 13 s on 4 vCPUs (AMD EPYC)."]}}